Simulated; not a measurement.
{"formula": "Cs2PbCrCl6", "space_group": "I4/m", "property": "effective masses", "method": {"name": "r²SCAN+U+rVV10 without spin–orbit coupling or phonons, as the bare bands' conductivity masses, averaged over each edge's carriers at 300 K", "program": "The DFT code and BoltzTraP2 26.3.1"}, "notes": ["A carrier's mass is the harmonic mean over directions.", "The distance to the next band is the least at one k-point, among the states within 0.1 eV of the edge.", "The masses are averaged over magnetic domains.", "Spin–orbit coupling on its heavy atoms can change the masses markedly.", "The moments are held in their order, which a real crystal may have lost at 300 K. Another order, even of nearly the same energy, can halve or double a heavy mass.", "Values are capped at 50 mₑ. A heavier mass is only rough, and the interpolation's noise can make it far too light.", "These masses can depend strongly on the U, and with the same U two codes differed by a quarter in one of our tests. Real carriers in such a crystal may hop as small polarons, which are left out.", "The remaining notes are on the crystal's structure and ground state.", "In our tests on five chlorides and bromides, the gap in r²SCAN with a U was up to 1.5 eV too narrow.", "r²SCAN+U+rVV10 can choose the wrong magnetic order, or give one to a crystal that really has none."], "caution": "Some of these results are doubtful; see the notes after them.", "structure": {"cell": {"a": 7.364, "c": 11.11}, "sites": [["Cs", "4d", 0, 0.5, 0.25], ["Pb", "2a", 0, 0, 0], ["Cr", "2b", 0, 0, 0.5], ["Cl", "4e", 0, 0, 0.2543], ["Cl", "8h", 0.2377, 0.304, 0]], "relaxed_in": "r²SCAN+U+rVV10 (U = 1 eV on Cr)", "starting_structure": "a calculated one from the Open Quantum Materials Database"}, "values": {"electron_mass_mₑ": 6.1, "electron_masses_by_direction_mₑ": {"in the ab plane": 4.1, "along c": "over 50"}, "electron_density_of_states_mass_mₑ": 8.1, "effective_density_of_conduction_states_at_300_K_per_cm3": 5.7e+20, "distance_to_the_next_conduction_band_of_its_spin_eV": 1.3, "hole_mass_mₑ": 3.2, "hole_masses_by_direction_mₑ": {"in the ab plane": 4.3, "along c": 2.1}, "hole_density_of_states_mass_mₑ": 3.0, "effective_density_of_valence_states_at_300_K_per_cm3": 1.3e+20, "distance_to_the_next_valence_band_of_its_spin_eV": 1.13}, "ground_state": {"method": "r²SCAN+U+rVV10", "program": "dft", "energy_above_hull_meV_per_atom": 20, "magnetic_order": "antiferromagnetic"}, "notes_on_the_results": {"notes": ["Electrons: 4.11 mₑ in the ab plane and 170 along c, with a harmonic mean of 6.09. Their density-of-states mass, with all bands and valleys, is 8.06 mₑ. At the edge's own wavevector, the next band of its spin lies 1.52 eV higher. Among the states within 0.1 eV of the edge, that vertical distance falls to about 1.30 eV.", "The gap of these bands, 1.19 eV, is well under HSE06's, 2.59, but HSE06 can overstate the gaps of such compounds, so either may be the nearer.", "The magnetic cell is twice as large as the crystal's primitive cell. That folds the bands, so the next band can be the same one, brought from another wavevector.", "The remaining notes are on the crystal's structure and ground state.", "The spins lie 7.4 Å or more apart and hardly couple, so they would be paramagnetic at all but the lowest temperatures."], "on_the_method": {"known_error": "We have no test on magnets or on bands as narrow as its electrons' and holes', whose masses depend strongly on the functional and the U, and whose real carriers often hop as small polarons."}}, "run_times": {"this_property": ["r²SCAN+U+rVV10 single point with band energies, 6 runs (20 atoms, 64 k-points, spin-polarised): from 32 s (bands at 1 k-point) to 3.1 min (bands at 320 k-points) on 16 vCPUs, summing to 13 min.", "BoltzTraP2, band interpolation and Boltzmann transport (20 atoms, 4 bands, 470 irreducible k-points): 4 s on 4 vCPUs (AMD EPYC).", "Together these used 3.4 vCPU-hours."]}}